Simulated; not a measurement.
{"formula": "Na2LiAgCl4", "space_group": "Imma", "property": "band gap", "method": {"name": "HSE06, without phonons or spin–orbit coupling, but for the values that name the coupling", "program": "dft"}, "structure": {"cell": {"a": 7.741, "b": 7.81, "c": 10.988}, "sites": [["Na", "4a", 0, 0, 0], ["Na", "4c", 0.25, 0.25, 0.25], ["Li", "4d", 0.25, 0.25, 0.75], ["Ag", "4b", 0, 0, 0.5], ["Cl", "8h", 0, 0.0132, 0.7506], ["Cl", "8i", 0.2495, 0.25, 0.9921]], "relaxed_in": "r²SCAN", "starting_structure": "a calculated one from the Alexandria database"}, "values": {"band_gap_eV": 4.6, "gap_type": "direct", "valence_top_at": "Γ", "conduction_bottom_at": "Γ", "least_direct_gap_eV": 4.6, "band_gap_with_spin_orbit_eV": 4.56}, "ground_state": {"method": "r²SCAN", "program": "dft", "energy_above_hull_meV_per_atom": 19, "band_gap_eV": 3.66, "magnetic_order": "none"}, "notes_on_the_results": {"notes": ["The gap with spin–orbit coupling is HSE06's, less the 0.04 eV that the coupling takes from the gap in r²SCAN on this structure."], "on_the_method": {"known_error": "In our tests on ten ionic halides to which it gave 4 to 6 eV, HSE06 was 1.1 to 2.6 eV narrower than the measured band gap."}}, "run_times": {"this_property": ["HSE06 single point with band energies (16 atoms, 16 k-points, bands at 4 k-points): 16 s on 16 vCPUs (Intel Xeon).", "r²SCAN+SOC single point with band energies (16 atoms, 3×3×3 k-mesh, with a search for the band edges over many further k-points): 12 s on 16 vCPUs (Intel Xeon).", "Together these used 7.5 vCPU-minutes.", "Of these, the runs added for a study of the band edges with spin–orbit coupling (methods run: r²SCAN+SOC) used 3.2 vCPU-minutes.", "A calculation may also rest on runs that weren't added for it."]}}